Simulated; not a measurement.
{"formula": "Ba3CaSe4", "space_group": "P4/mmm", "property": "refractive index and optical absorption", "method": {"name": "r²SCAN+rVV10 by independent particles, moved to HSE06's gap, without excitons, local fields, phonons or spin–orbit coupling", "program": "dft", "known_error": "In our tests on 54 crystals with direct gaps over 1.2 eV, it missed the refractive index measured below the gap by 3% on average, while Abbe numbers were about a quarter too high, and absorption near the edge was often only half the measured."}, "notes": ["The onsets share the error of HSE06's gap. In our tests on 150 semiconductors to which it gave 1 to 4 eV, HSE06 missed the measured gap by 0.3 eV on average, and was up to about 1 eV too narrow in ionic ones.", "The remaining notes are on the crystal's structure and ground state.", "The gap in r²SCAN+rVV10 is typically 20 to 30% too narrow, by our tests."], "caution": "Some of these results are doubtful; see the notes after them.", "structure": {"cell": {"a": 4.586, "c": 12.873}, "sites": [["Ba", "1a", 0, 0, 0], ["Ba", "2h", 0.5, 0.5, 0.2564], ["Ca", "1b", 0, 0, 0.5], ["Se", "1c", 0.5, 0.5, 0], ["Se", "1d", 0.5, 0.5, 0.5], ["Se", "2g", 0, 0, 0.2635]], "relaxed_in": "r²SCAN+rVV10", "starting_structure": "a calculated one from the Open Quantum Materials Database"}, "values": {"refractive_index_at_long_wavelengths": 2.21, "electronic_permittivity": 4.88, "refractive_index_at_589_nm": 2.34, "refractive_index_at_589_nm_by_polarisation": {"across c": 2.34, "along c": 2.35}, "birefringence_at_long_wavelengths": 0.006, "birefringence_at_589_nm": 0.008, "abbe_number": null, "onset_of_direct_absorption_at_1_per_μm_eV": 2.95, "onset_above_band_gap_eV": 0.24, "onset_of_direct_absorption_at_10_per_μm_eV": 3.45, "direct_absorption_at_589_nm_per_μm": 0, "efficiency_of_an_ideal_solar_cell_0.5_μm_thick_by_direct_absorption_percent": 5.3}, "ground_state": {"method": "r²SCAN+rVV10", "program": "dft", "energy_above_hull_meV_per_atom": 61, "magnetic_order": "none"}, "notes_on_the_results": {"notes": ["Every transition is moved up by 0.49 eV, which makes the least direct gap 2.71 eV, as in HSE06. That is also its band gap.", "The transition across r²SCAN+rVV10's least direct gap, at Γ, is weak: its Kane energy 2|p|²/m is 0.23 eV, as a mean over polarisations (0.34 across c and 0.00 along c). That is summed over the 3 transitions within about 0.03 eV of the lowest. The first transition at that point whose mean Kane energy is 1 eV or more lies 0.36 eV higher.", "Some polarisation reaches 1 per μm at 2.92 eV, and at 3.01 eV all of them do, a spread of 0.09 eV. By axis, it is first reached at 2.92 eV across c and 3.01 eV along c.", "Up to 10 eV, the mean ε₂, smoothed by 0.1 eV, has a peak of 7.7 at 7.1 eV.", "The mean index rises by 0.1229 from 656 to 486 nm, for an Abbe number of 10.9, which doesn't count, since the crystal absorbs at or near those wavelengths.", "Sunlight (AM1.5G) offers 3.9 mA/cm² above the band gap of 2.71 eV, of which a film 500 nm thick on a mirror, with no reflection at its front, absorbs 2.4. With only the radiative loss of a perfect absorber with that gap, a film's efficiency would be 5.3%.", "Spin–orbit coupling, which is left out, narrows the least direct gap by 0.15 eV, and may move the onsets by as much.", "The remaining notes are on the crystal's structure and ground state.", "The crystal's relaxation began in space group Pmm2 with 8 atoms in the primitive cell, and ended within 0.03 Å of the higher symmetry of space group P4/mmm."]}, "run_times": {"this_property": ["HSE06 single point with band energies (8 atoms, 36 k-points, bands at 5 k-points): 16 s on 16 vCPUs (Intel Xeon).", "r²SCAN+rVV10 single point with independent-particle optics (8 atoms, 72 k-points, 119 bands, k·p interpolation between the k-points): 58 s on 4 vCPUs (Intel Xeon).", "r²SCAN+rVV10 single point with independent-particle optics (8 atoms, 72 k-points, 1 k-point for the optics, 37 empty bands): 31 s on 4 vCPUs (Intel Xeon).", "Together these used 10 vCPU-minutes."]}}